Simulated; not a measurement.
{"formula": "CsPbGaTe3", "space_group": "Cmcm", "property": "orbital make-up of the electronic states", "method": {"name": "r²SCAN+rVV10, with Löwdin's projections of the states", "program": "our DFT code", "known_error": "In our tests on 61 crystals, our DFT code and VASP agreed within 0.05 eV on a centre and 1 point on a share nine times in ten, but another choice of orbitals often changes a share by 10 to 60% of itself, and typically moves a centre by 0.1 eV, or by 0.3 for an early metal's d and 0.7 for a metal's p."}, "notes": ["Our DFT code projects the states on free atoms' orbitals, made orthogonal by Löwdin's method, and our own script averages over energy, so counts and shares are approximate.", "A shell's centre is the mean energy of the middle 80% of its filled states, over all its element's atoms, and its marks are the means around their 10% and 90% points. Its count includes its share of the bonds, so a formally empty shell has one too.", "Energies are from the valence-band top, and states are counted down to −17 eV. A shell may have gaps between its marks, so its centre is a mean and needn't be a level. Weight in a distant band can pull a mark far out, and the centre too.", "The shares of the highest filled and the lowest empty state are means over any states that are degenerate with them. Those within 0.3 eV can differ, since a flatter band nearby can outweigh that state.", "The rest of the states lies in shells that aren't named, such as most elements' outer s, or in no orbital, as between the atoms. Most metals' empty p shells aren't projected on, so their neighbours' counts and shares take in part of that weight.", "The empty d shell of Cs isn't projected on, so the other atoms' shares take in part of that weight.", "These states are calculated without spin–orbit coupling, which would split Cs 5p, Pb 6p and Te 5p, and could mix or swap the make-up of the band edges.", "The remaining notes are on the crystal's structure and ground state.", "The ground state's two gaps alone don't show whether spin–orbit coupling has inverted the bands.", "Without spin–orbit coupling, the gap in r²SCAN+rVV10 of a compound of Pb, Bi or Po can be far wider than the real one, as it is in PbTe and Bi₂Te₃.", "With spin–orbit coupling a gap in r²SCAN+rVV10 is usually too narrow, unless the bands are inverted, so it needn't be nearer the real one than the gap without."], "structure": {"cell": {"a": 4.465, "b": 16.739, "c": 12.182}, "sites": [["Cs", "4c", 0, 0.2637, 0.25], ["Pb", "4a", 0, 0, 0], ["Ga", "4c", 0, 0.5505, 0.25], ["Te", "4c", 0, 0.9506, 0.25], ["Te", "8f", 0, 0.3694, 0.5674]], "relaxed_in": "r²SCAN+rVV10", "starting_structure": "a calculated one from the Open Quantum Materials Database"}, "values": {"filled_shells": {"Cs 5p": {"electrons_per_atom": 6.0, "centre_eV": -8.85, "lower_mark_eV": -9.0, "upper_mark_eV": -8.7}, "Pb 6s": {"electrons_per_atom": 1.9, "centre_eV": -7.26, "lower_mark_eV": -10.1, "upper_mark_eV": -1.2}, "Pb 6p": {"electrons_per_atom": 1.8, "centre_eV": null, "lower_mark_eV": null, "upper_mark_eV": -1.4}, "Ga 4s": {"electrons_per_atom": 1.2, "centre_eV": -6.82, "lower_mark_eV": -11.7, "upper_mark_eV": -4.9}, "Ga 4p": {"electrons_per_atom": 1.9, "centre_eV": null, "lower_mark_eV": null, "upper_mark_eV": -1.8}, "Te 5s": {"electrons_per_atom": 1.7, "centre_eV": -10.71, "lower_mark_eV": -11.9, "upper_mark_eV": -6.9}, "Te 5p": {"electrons_per_atom": 4.5, "centre_eV": -2.04, "lower_mark_eV": -4.9, "upper_mark_eV": -0.7}}, "shares_within_0.3_eV_of_the_valence_band_top_percent": {"Te 5p": 78, "Pb 6s": 15, "Ga 4p": 2, "Pb 6p": 2, "Ga 4s": 1, "the rest": 2}, "shares_within_0.3_eV_of_the_conduction_band_bottom_percent": {"Ga 4s": 31, "Pb 6p": 25, "Te 5p": 25, "Ga 4p": 12, "Pb 6s": 1, "Te 5s": 1, "the rest": 5}, "shares_of_the_highest_filled_state_percent": {"Te 5p": 79, "Pb 6s": 17, "Ga 4p": 2, "the rest": 2}, "shares_of_the_lowest_empty_state_percent": {"Ga 4s": 34, "Pb 6p": 24, "Te 5p": 22, "Ga 4p": 15, "the rest": 5}}, "ground_state": {"method": "r²SCAN+rVV10", "program": "our DFT code", "energy_above_hull_meV_per_atom": 38, "magnetic_order": "none"}, "notes_on_the_results": {"notes": ["Part of Pb 6p lies far down, among the s bands, which pull its lower mark down to −10.6 eV, and can pull its centre too, which comes out at −3.45 eV, so neither is given as a value.", "Part of Ga 4p lies far down, among the s bands, which pull its lower mark down to −11.1 eV, and can pull its centre too, which comes out at −4.89 eV, so neither is given as a value.", "The highest energy at which Cs 5p holds most of the states is −8.69 eV, and the next band begins 0.20 eV above that."]}, "run_times": {"this_property": ["Our DFT code, r²SCAN+rVV10 single point with density of states (12 atoms, 147 k-points, 845-point k-mesh for the density of states): 60 s on 16 vCPUs (Intel Xeon)."]}}